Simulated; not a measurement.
{"formula": "Y6Rh5Ag", "space_group": "Immm", "property": "orbital make-up of the electronic states", "method": {"name": "r²SCAN, with Löwdin's projections of the states", "program": "our DFT code", "known_error": "In our tests on 61 crystals, our DFT code and VASP agreed within 0.05 eV on a centre and 1 point on a share nine times in ten, but another choice of orbitals often changes a share by 10 to 60% of itself, and typically moves a centre by 0.1 eV, or by 0.3 for an early metal's d and 0.7 for a metal's p."}, "notes": ["Our DFT code projects the states on free atoms' orbitals, made orthogonal by Löwdin's method, and our own script averages over energy, so counts and shares are approximate.", "A shell's centre is the mean energy of the middle 80% of its filled states, over all its element's atoms, and its marks are the means around their 10% and 90% points. Its count includes its share of the bonds, so a formally empty shell has one too.", "Energies are from the Fermi level, and states are counted down to −12 eV, or −17 for Y 4d. A shell may have gaps between its marks, so its centre is a mean and needn't be a level. Weight in a distant band can pull a mark far out, and the centre too.", "Densities of states are of both spins, and are converged to about 5%, except beside narrow peaks and in dips. Those at the Fermi level are averaged over about 0.1 eV, so beside a steep edge they take in its tail.", "The rest of the states lies in shells that aren't named, such as most elements' outer s, or in no orbital, as between the atoms. Most metals' empty p shells aren't projected on, so their neighbours' counts and shares take in part of that weight.", "The d shell of Y is wide enough to take in part of the neighbours' states, so its weight in the filled states and at the Fermi level can be too high."], "structure": {"cell": {"a": 4.883, "b": 6.865, "c": 14.685}, "sites": [["Y", "4g", 0, 0.2415, 0], ["Y", "8l", 0, 0.2537, 0.3298], ["Rh", "2b", 0, 0.5, 0.5], ["Rh", "4i", 0, 0, 0.1662], ["Rh", "4j", 0.5, 0, 0.3342], ["Ag", "2c", 0.5, 0.5, 0]], "relaxed_in": "r²SCAN", "starting_structure": "a calculated one from the Alexandria database"}, "values": {"filled_shells": {"Y 4d": {"electrons_per_atom": 2.0, "centre_eV": -2.42, "lower_mark_eV": -4.0, "upper_mark_eV": -0.6}, "Rh 4d": {"electrons_per_atom": 8.4, "centre_eV": -2.42, "lower_mark_eV": -3.4, "upper_mark_eV": -1.5}, "Ag 4d": {"electrons_per_atom": 9.7, "centre_eV": -5.61, "lower_mark_eV": -5.7, "upper_mark_eV": -5.2}}, "states_at_the_fermi_level_per_eV_per_atom": 0.52, "mean_states_per_eV_per_atom_in_ranges_from_the_fermi_level": {"−1.5 to 0 eV": 0.48, "−0.3 to 0 eV": 0.46, "0 to 0.3 eV": 0.54, "0 to 1.5 eV": 0.68}, "shares_at_the_fermi_level_percent": {"Y 4d": 41, "Rh 4d": 35, "Ag 4d": 1, "the rest": 23}, "states_at_the_fermi_level_per_eV_per_atom_of_its_element": {"Y 4d": 0.43, "Rh 4d": 0.44, "Ag 4d": 0.063}}, "ground_state": {"method": "r²SCAN", "program": "our DFT code", "energy_above_hull_meV_per_atom": 13, "magnetic_order": "none"}, "notes_on_the_results": {"notes": ["Within 1.5 eV of the Fermi level the density of states, per eV and atom and averaged over about 0.1 eV, is highest (0.89) at +1.45 eV. Within 1.5 eV of the Fermi level it is lowest (0.42) at −0.40 eV."]}, "run_times": {"this_property": ["Our DFT code, r²SCAN single point with density of states (12 atoms, 8×8×8 k-mesh, 14×14×14 k-mesh for the density of states): 58 s on 16 vCPUs (AMD EPYC)."]}}